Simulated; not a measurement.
{"material": "Cmcm YSi(010) on Im-3m Mo(111)", "family": "joints between two conductors", "design": {"substrate": "Mo", "film": "YSi", "fit": 1}, "method": "One abrupt interface between two stoichiometric slabs in vacuum, at 0 K, with the film strained to the substrate. Indices are on the axes of each space group's standard setting. Each crystal was relaxed beforehand in r²SCAN+rVV10 in VASP. The learned potential PET-MAD ranked its faces and endings, and with D3 chose the arrangement, and but for magnetic metals and some other magnets set the film's thinning and inner displacements and each slab's far face, which DFT holds as they are. r²SCAN+rVV10 in our DFT code (PAW, 480 eV, dipole correction) relaxed up to 6 Å on each side of the interface, and the same atoms of each slab alone, for up to three pairs of endings. The values are those of the pair with the highest work of separation less the cost of its two cuts, which is the potential's less what the bare slabs gain in DFT.", "check_against_measurements": {"summary": "The works were compared with published values for 30 pairs. The 6 pairs of solid elements, whose values rest on estimated surface energies, were 0.27 J/m² off (root mean square), but the 24 of a metal on a carbide, nitride or boride, mostly measured as liquid drops and then raised by 28% (the median by which the solid metals' calculated surface energies exceed their liquids' measured surface tensions), were 1.3 J/m² too high on average, and their differences hardly beat predicting none (1.15 against 1.26 J/m²). The work functions of 41 faces, nearly all of elements, were 0.31 eV off, and 0.11 eV too low on average. Works between other compounds, and the distance, are unchecked. About a fifth of the library was added after this comparison: most of its magnets, ordered alloys and semimetals, every crystal of over 24 atoms, and those with Pr, Nd or a noble gas.", "properties": {"work of separation": {"bar": "missed, with an error in a change of 1.18 J/m², against a bar of 0.45 and 1.44 for predicting no change", "least_change_taken_as_resolved": "1.45 J/m²"}, "contact potential": {"bar": "missed, with an error in a change of 0.41 eV, against a bar of 0.30 and 0.82 for predicting no change", "least_change_taken_as_resolved": "0.45 eV"}}}, "warnings": ["Nothing tests whether the two crystals would react, or whether this interface could be grown. Other faces, endings or oxygen contents can give very different values."], "caution": "Some of these results are doubtful; see the notes after them.", "substrate": {"formula": "Mo", "space_group": "Im-3m", "lattice_lengths_A": [3.149, 3.149, 3.149], "face": "(111)", "cells_in_the_ending": 1, "outer_planes_before_relaxing": "Mo, Mo at 0.9 Å, Mo at 1.8 Å, Mo at 2.7 Å", "bare_work_function_eV": 4.0}, "film": {"formula": "YSi", "space_group": "Cmcm", "lattice_lengths_A": [4.276, 10.526, 3.837], "face": "(010)", "cells_in_the_ending": 1, "outer_planes_before_relaxing": "Y, Si at 0.7 Å, Si at 2.3 Å, Y at 3.0 Å", "note": "The lattice lengths are the unstrained crystal's, and the bare levels the strained film's.", "bare_work_function_eV": 2.49}, "fit": "2 cells of YSi(010) on 2 of Mo(111), with [100] along [10-1], in 34.3 Å² and 50 atoms; the film is strained by +4.1% and +0.5% in the plane and −0.6% along its normal", "values": {"work_of_separation_J_per_m2": 3.26, "shortest_distance_across_A": 2.55, "contact_potential_eV": -1.52}, "standard_errors": {}, "definitions": {"work_of_separation_J_per_m2": "The energy to part the interface into two relaxed slabs, with the film still strained.", "shortest_distance_across_A": "The shortest distance between an atom of the substrate and one of the film.", "contact_potential_eV": "The film's work function less the substrate's, on the bare faces that join."}, "search": ["the learned potential PET-MAD, with D3's dispersion, relaxed 32 placings, and has a work of separation of 3.42 J/m² for this one", "YSi ends, before relaxing and in one cell of its face, in Y, Si at 0.7 Å, Si at 2.3 Å, Y at 3.0 Å"], "other_endings": [], "bonding": "shortest distance across 2.55 Å (Si–Mo, the film's atom first); contacts within 1.17 times their covalent radii and 0.7 Å of both atoms' shortest: Si–Mo 17.5 per nm² at 2.55–2.80 Å, Y–Mo 17.5 per nm² at 2.88–3.43 Å", "structure": {"cell_A": [[4.453, 0.0, 0.0], [0.0, 7.713, 0.0], [0.0, 0.0, 40.32]], "symbols": "Mo Mo Mo Mo Mo Mo Mo Mo Mo Mo Mo Mo Mo Mo Mo Mo Mo Mo Mo Mo Mo Mo Mo Mo Mo Mo Y Si Si Y Y Si Si Y Y Si Si Y Y Si Si Y Y Si Si Y Y Si Si Y", "substrate_atoms": 26, "positions_from_the_learned_potential_A": [[0.01, 7.71, 7.24], [2.23, 1.28, 7.96], [0.0, 2.57, 8.68], [0.0, 7.71, 9.68], [2.23, 1.28, 10.57], [0.0, 2.57, 11.47], [0.0, 0.0, 12.42], [2.23, 1.28, 13.36], [4.45, 2.54, 14.25], [4.45, 0.01, 15.16], [2.22, 1.27, 16.15], [4.45, 2.52, 17.02], [4.45, 7.64, 17.93], [2.23, 3.85, 7.24], [0.0, 5.14, 7.96], [2.23, 6.42, 8.68], [2.23, 3.85, 9.68], [0.0, 5.14, 10.57], [2.23, 6.43, 11.47], [2.23, 3.86, 12.42], [4.45, 5.14, 13.3], [2.23, 6.46, 14.23], [2.22, 3.85, 15.11], [4.45, 5.16, 15.88], [2.23, 6.47, 16.99], [2.23, 3.92, 17.62], [2.22, 0.08, 33.08], [4.45, 5.86, 32.53], [4.45, 0.08, 30.95], [2.22, 5.86, 30.27], [4.45, 0.08, 27.96], [2.22, 5.86, 27.3], [2.22, 0.08, 25.7], [4.45, 5.86, 25.04], [2.22, 0.13, 22.74], [4.45, 5.85, 22.12], [4.45, 0.06, 20.56], [2.23, 5.91, 19.98], [2.22, 3.94, 33.08], [4.45, 2.01, 32.53], [4.45, 3.93, 30.95], [2.22, 2.01, 30.27], [4.45, 3.93, 27.96], [2.22, 2.0, 27.3], [2.22, 3.93, 25.7], [4.45, 2.01, 25.04], [2.22, 3.89, 22.74], [4.45, 2.03, 22.0], [4.45, 4.94, 18.37], [2.23, 1.7, 19.49]], "relaxed_positions_A": [[0.01, 7.71, 7.24], [2.23, 1.28, 7.96], [0.0, 2.57, 8.68], [0.0, 7.71, 9.68], [2.23, 1.28, 10.57], [0.0, 2.57, 11.47], [0.0, 0.0, 12.42], [2.23, 1.27, 13.33], [4.45, 2.53, 14.25], [4.45, -0.01, 15.16], [2.23, 1.23, 16.08], [4.45, 2.52, 16.96], [4.45, 7.57, 17.89], [2.23, 3.85, 7.24], [0.0, 5.14, 7.96], [2.23, 6.42, 8.68], [2.23, 3.85, 9.68], [0.0, 5.14, 10.57], [2.23, 6.43, 11.47], [2.23, 3.86, 12.42], [4.45, 5.13, 13.28], [2.23, 6.42, 14.22], [2.23, 3.83, 15.08], [4.45, 5.12, 15.88], [2.23, 6.44, 16.97], [2.23, 3.89, 17.6], [2.23, 0.07, 33.03], [4.45, 5.86, 32.48], [4.45, 0.07, 30.9], [2.23, 5.86, 30.22], [4.45, 0.07, 27.91], [2.23, 5.85, 27.26], [2.23, 0.07, 25.65], [4.45, 5.86, 25.0], [2.23, 0.13, 22.69], [4.45, 5.84, 22.1], [4.45, 0.05, 20.53], [2.23, 5.9, 19.98], [2.23, 3.93, 33.03], [4.45, 2.0, 32.48], [4.45, 3.93, 30.9], [2.23, 2.0, 30.22], [4.45, 3.93, 27.91], [2.23, 2.0, 27.26], [2.23, 3.93, 25.65], [4.45, 2.0, 25.0], [2.23, 3.87, 22.67], [4.45, 2.04, 21.95], [4.45, 4.82, 18.43], [2.23, 1.71, 19.48]], "largest_force_eV_per_A": 0.03}, "notes_on_the_results": {"known_limit": "The crystals have begun to react or mix, which the values include, where atoms have lost at least half of their shortest bonds to their own crystal and are bonded to the other: 1 Si of YSi (from Si to Mo).", "warnings": ["The joined cell has rearranged, moving an atom of Si in YSi by 2.2 Å, and another search could end elsewhere."]}, "run_times": ["structure search with the learned potential PET-MAD and D3 (50 atoms): 128 s on 16 vCPUs (AMD EPYC).", "r²SCAN+rVV10 relaxation of a slab in our DFT code, 2 runs (26 to 50 atoms): 34 to 145 s each on 16 vCPUs (AMD EPYC).", "r²SCAN+rVV10 single point of a slab in our DFT code, 2 runs (26 to 50 atoms): 31 to 61 s each on 16 vCPUs (AMD EPYC, Intel Xeon).", "r²SCAN+rVV10 relaxation of a slab in our DFT code (24 atoms): 32 s on 16 vCPUs (AMD EPYC).", "r²SCAN+rVV10 single point of a slab in our DFT code (24 atoms): 58 s on 16 vCPUs (Intel Xeon)."]}